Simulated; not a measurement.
{"formula": "Ca2MnTaO6", "space_group": "P-1", "property": "relaxed structure and formation energy", "method": {"name": "r²SCAN+U (U = 1.7 eV on Mn)", "program": "dft", "known_error": "On oxides and halides with a U in our tests, it missed measured formation enthalpies by 0.03 eV per atom and volumes by 1% on average. Its competing phases and elements may have used any of our builds. Put on one zero, their energies agreed within 0.13 meV per atom in nine of ten, but about one magnetic run in fifty ended in another state."}, "notes": ["A learned potential took the relaxation's first steps, and DFT finished it. No distortion of lower symmetry was looked for, except any that an order of spins or orbitals brings, so the crystal may be unstable against one.", "The values with spin–orbit coupling rest on a further run, with no atom moved and the spins started along c. All the others leave it out.", "The hull is built from a list of measured and predicted phases of these elements, in the same method. Most of those were relaxed by a learned potential and then loosely by DFT, which in a few left the potential's cell as it was.", "The energies of the metals with a U, and of O₂, F₂ and Cl₂, each have a shift that is fitted to measured formation enthalpies.", "A label such as Ca1 counts that element's sites, in the structure's order.", "The formation energy is relative to fcc Ca, Mn's fitted energy, bcc Ta and O₂'s fitted energy.", "Its gap is called direct or indirect in the zone of the magnetic cell, which is twice as large as the crystal's primitive cell and folds its bands.", "In our tests on oxides, the gap in r²SCAN with a U missed measured ones by 0.5 eV on average, and was about as often too wide as too narrow.", "r²SCAN+U can choose the wrong magnetic order, or give one to a crystal that really has none."], "caution": "Some of these results are doubtful; see the notes after them.", "values": {"formation_energy_eV_per_atom": -3.093, "energy_above_hull_meV_per_atom": 0, "band_gap_eV": 1.46, "gap_is_direct": false, "least_direct_gap_eV": 1.52, "density_g_per_cm3": 5.84, "volume_Å3_per_atom": 11.72, "magnetic_order": "antiferromagnetic", "kind_of_order_is_decided_in_this_method": true, "net_moment_μB_per_formula_unit": 0.0, "formation_energy_with_spin_orbit_eV_per_atom": -3.092, "band_gap_with_spin_orbit_eV": 1.46, "dimensions_of_bonding": 3, "is_polar": false, "nearest_neighbours_Å": {"Mn–O": 1.92, "Ta–O": 1.96, "Ca–O": 2.32}, "neighbours": {"Ca1 and Ca2": "8 O at 2.32 to 2.73 Å [more O from 3.21 Å]", "Mn1 and Mn2": "6 O (4 at 1.92 to 1.94 and 2 at 2.24 to 2.25 Å) [MnO₆ octahedron, uneven bonds, angles 86 to 94°]", "Ta1 and Ta2": "6 O at 1.96 to 2.00 Å [TaO₆ octahedron]", "O1 and O6": "1 Mn at 1.92 to 1.93 Å, 1 Ta at 1.99 to 2.00 Å (Mn–O–Ta 149 to 151°) and 2 Ca at 2.35 to 2.47 Å", "O2 and O3": "1 Ta at 1.96 Å, 1 Mn at 2.24 to 2.25 Å and 3 Ca at 2.32 to 2.65 Å", "O4 and O5": "1 Mn at 1.94 Å, 1 Ta at 1.99 to 2.00 Å (Mn–O–Ta 149°) and 3 Ca (1 at 2.38 to 2.39 and 2 at 2.69 to 2.73 Å)"}, "shortest_distances_of_other_pairs_Å": {"Ca–Mn": 3.15, "Ca–Ta": 3.16, "Ca–Ca": 3.73, "Mn–Ta": 3.79}, "lowest_mixture_of_other_formulas": [{"formula": "Ca4Ta2O9", "space_group": "P2_1/c", "share_of_atoms": 0.375, "formation_energy_eV_per_atom": -3.431, "structure_is_from": "the Materials Project"}, {"formula": "CaMn2O4", "space_group": "Pbcm", "share_of_atoms": 0.35, "formation_energy_eV_per_atom": -2.469}, {"formula": "Ca2Ta2O7", "space_group": "P2_1", "share_of_atoms": 0.275, "formation_energy_eV_per_atom": -3.422, "structure_is_by_analogy": true}], "energy_above_that_mixture_meV_per_atom": -1}, "measured": ["Measured on CaMn0.5Ta0.5O3 (alloy, orthorhombic perovskite, Pnma): density 5.811 g/cm³ (X-ray density)."], "structure": {"cell": {"a": 5.494, "b": 5.646, "c": 7.575, "alpha": 89.64, "beta": 89.79, "gamma": 85.92}, "sites": [["Ca", "2i", -0.0003, 0.4499, 0.7515], ["Ca", "2i", 0.4838, 0.0511, 0.2501], ["Mn", "1a", 0, 0, 0], ["Mn", "1h", 0.5, 0.5, 0.5], ["Ta", "1b", 0, 0, 0.5], ["Ta", "1e", 0.5, 0.5, 0], ["O", "2i", 0.0893, 0.0281, 0.7539], ["O", "2i", 0.1833, 0.2791, 0.4501], ["O", "2i", 0.2172, 0.3146, 0.0436], ["O", "2i", 0.2955, 0.8009, 0.0449], ["O", "2i", 0.3033, 0.7937, 0.4541], ["O", "2i", 0.4137, 0.5292, 0.7455]], "relaxed_in": "r²SCAN+U (U = 1.7 eV on Mn)", "before_relaxation": {"source": "a guess, made by putting other elements into another crystal's structure, and relaxing or resizing it with learned potentials", "space_group": "P-1", "cell": {"a": 5.495, "b": 5.648, "c": 7.574, "alpha": 89.6, "beta": 89.78, "gamma": 85.88}, "sites": [["Ca", "2i", 0.0002, 0.4504, 0.7509], ["Ca", "2i", 0.485, 0.0499, 0.25], ["Mn", "1a", 0, 0, 0], ["Mn", "1h", 0.5, 0.5, 0.5], ["Ta", "1b", 0, 0, 0.5], ["Ta", "1e", 0.5, 0.5, 0], ["O", "2i", 0.0867, 0.0283, 0.7547], ["O", "2i", 0.1832, 0.2796, 0.451], ["O", "2i", 0.217, 0.3142, 0.0439], ["O", "2i", 0.2947, 0.8014, 0.0432], ["O", "2i", 0.3041, 0.7931, 0.456], ["O", "2i", 0.4158, 0.5276, 0.7447]]}}, "notes_on_the_results": {"notes": ["Through its 8 O, each Ca shares faces with 1 Mn and 1 Ta, edges with 4 Ca, 2 Mn and 2 Ta, and corners with 6 Ca, 1 Mn and 1 Ta. Through its 6 O, each Mn shares faces with 2 Ca, edges with 4 Ca, and corners with 2 Ca and 6 Ta. Through its 6 O, each Ta shares faces with 2 Ca, edges with 4 Ca, and corners with 2 Ca and 6 Mn.", "Another structure of this formula, one from the Materials Project in space group P2_1/m, lies 14 meV per atom above the crystal.", "The relaxed crystal is itself among the listed phases, one built by analogy with a form of Ca₂CrTaO₆.", "In rougher runs, whose k-points may differ, another magnetic order lies only 1.3 meV per Mn above the one that is given, and has a gap in r²SCAN+U that is about 0.4 eV narrower.", "Occupations of the d shells' natural orbitals, out of 1 for each spin, with U = 1.7 eV on Mn: Mn1, majority 1.00 × 2, 0.99, 0.98, 0.43 and minority 0.25, 0.15, 0.09, 0.07 × 2; Mn2, majority 1.00 × 2, 0.99, 0.98, 0.43 and minority 0.25, 0.15, 0.09, 0.07 × 2.", "The electrons with a U may settle in several states, and this is the lowest that a search found in this cell."]}, "run_times": {"relaxation_and_ground_state": ["The learned potential PET-OMat, first guess at the structure, which DFT may not use (20 atoms): 9 s on 4 vCPUs (AMD EPYC).", "r²SCAN+U single point, 23 runs (spin-polarised): from 9 s (20 atoms, 36 k-points) to 2.0 min (40 atoms, 96 k-points) on 16 vCPUs (AMD EPYC), summing to 11 min.", "r²SCAN+U search for the lowest filling of the orbitals, 2 runs (spin-polarised, light settings): 30 s (20 atoms, 12 k-points) and 34 s (40 atoms, 6 k-points) on 4 vCPUs (AMD EPYC).", "r²SCAN+U relaxation (20 atoms, 80 k-points, spin-polarised, 6 steps): 21 s on 16 vCPUs (AMD EPYC).", "r²SCAN+U single point with band energies, 4 runs (40 atoms, spin-polarised): from 34 s (18 k-points, bands at 14 k-points) to 3.1 min (96 k-points, bands at 106 k-points) on 16 vCPUs (AMD EPYC), summing to 8.3 min.", "r²SCAN+U+SOC single point with band energies (40 atoms, 18 k-points, bands at 14 k-points): 74 s on 16 vCPUs (AMD EPYC).", "Together these used 5.6 vCPU-hours."]}}